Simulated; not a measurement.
{"formula": "Mn2Pd9Sn", "space_group": "P4/mmm", "property": "magnetic ground state among collinear orders", "method": {"name": "r²SCAN", "program": "dft", "known_error": "On metals of V to Ni other than oxides and halides in our tests, it told rightly whether a magnet has a net moment or is an antiferromagnet in 82 of 96, made strong magnets' net moments 14% too large on average, and gave moments to 13 of 22 that have no magnetic order. Its competing phases and elements may have used any of our builds. Put on one zero, their energies agreed within 0.13 meV per atom in nine of ten, but about one magnetic run in fifty ended in another state."}, "notes": ["The moments are spins alone, and a site's is that within a sphere whose radius is about 0.4 of its atom's shortest bond.", "A label such as Pd2 counts that element's sites, in the structure's order.", "The values with spin–orbit coupling rest on a further run, with no atom moved and the spins started along c. All the others leave it out.", "Moments that are too large can reverse the polarisation's sign, as they do in iron.", "In our tests r²SCAN made most magnetic metals' net moments too large, a few by over half. A weak moment can be several times too large, and even a large one may not be real."], "caution": "Some of these results are doubtful; see the notes after them.", "values": {"magnetic_order": "ferromagnetic", "kind_of_order_is_decided_in_this_method": false, "net_moment_μB_per_formula_unit": 9.6, "magnetisation_T": 0.61, "site_moments_μB": {"Mn": 4.17, "Pd2": 0.22, "Pd3": 0.21, "Pd4": 0.1}, "spin_polarisation_at_fermi_level_percent": -28, "with_spin_orbit": {"sizes_of_spin_moments_μB": {"Mn": 4.17, "Pd": {"from": 0.02, "to": 0.22}}, "net_spin_moment_μB_per_formula_unit": 9.59}, "without_it_on_the_same_k_points": {"sizes_of_spin_moments_μB": {"Mn": 4.17, "Pd": {"from": 0.02, "to": 0.23}}, "net_spin_moment_μB_per_formula_unit": 9.63}, "list_of_orders": [{"order": "parallel spins", "energy_meV_per_magnetic_atom": 0}, {"order": "spins opposed in none of the Mn–Mn pairs at 3.81 Å, none at 3.96 Å and all at 7.86 Å", "energy_meV_per_magnetic_atom": 9.2}, {"order": "spins opposed in none of the Mn–Mn pairs at 3.81 Å, 1/4 at 3.96 Å and none at 7.86 Å", "energy_meV_per_magnetic_atom": 26}, {"order": "spins opposed in all of the Mn–Mn pairs at 3.81 Å, none at 3.96 Å and none at 7.86 Å", "energy_meV_per_magnetic_atom": 40}]}, "structure": {"cell": {"a": 3.958, "c": 11.668}, "sites": [["Mn", "2g", 0, 0, 0.3368], ["Pd", "1c", 0.5, 0.5, 0], ["Pd", "2e", 0, 0.5, 0.5], ["Pd", "2h", 0.5, 0.5, 0.3361], ["Pd", "4i", 0, 0.5, 0.1718], ["Sn", "1a", 0, 0, 0]], "relaxed_in": "r²SCAN", "starting_structure": "a calculated one from the Alexandria database"}, "ground_state": {"method": "r²SCAN", "program": "dft", "energy_above_hull_meV_per_atom": 10}, "notes_on_the_results": {"notes": ["By their coarse meshes of k-points, the list's energies can be several meV off.", "The polarisation is averaged over about 0.1 eV, and is negative since it favours the minority spin.", "The magnetic order is undecided, since the lowest states are too close to rank with confidence. One of them has opposed spins and no net moment, and the values are for another.", "This is the lowest state found from 13 collinear starts. The list's distances and energies, per Mn, are from rougher runs with fewer k-points, on the structure relaxed from parallel spins. With the full k-points, and relaxed only where that promised a gain, the best other state lies 1.9 meV per Mn higher. The list leaves out further states, from +50 up."]}}